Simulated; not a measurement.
{"defect": "a vacancy of O", "place": "3.5 Å into the amorphous SiO₂ from interface 1, strained Si₀.₇₅Ge₀.₂₅(110) under SiO₂", "stack": "SiO₂ on strained Si₀.₇₅Ge₀.₂₅(110)", "series": ["the vacancy at site 229 in a stack of SiO₂ on Si(110), and in stacks of the same bonding, by the channel's share of Ge", "the O vacancy in a stack of SiO₂ on strained Si₀.₇₅Ge₀.₂₅(110), by its depth at interface 1, strained Si₀.₇₅Ge₀.₂₅(110) under SiO₂"], "model": "The clean cell has 231 atoms and is 10.9 × 11.5 Å in the plane. It repeats 19 Å of Si₀.₇₅Ge₀.₂₅ and 12 Å of amorphous SiO₂, with no vacuum. In the plane the Si₀.₇₅Ge₀.₂₅ has r²SCAN's lattice constant of Si (a = 5.444 Å). The alloy has its share of Ge in each plane, at random, but its atoms that bond to the film's anions are all Si, and so are those that bear H. Its band edges are those of a 16-atom cell, which in r²SCAN lay within 0.06 eV (about 10% of the gap) of the mean of six random 64-atom ones. The film is one small, fully bonded network of about 2.3 g/cm³, which stands in for the glass. The channel's atoms with one, two and three bonds to O number 10, 1 and 0 at interface 1, and 10, 0 and 0 at interface 2. The cell has the bonds of a model of SiO₂ on Si(110). That is one of 48 networks that were annealed by switching bonds under a model of springs, with six H atoms on chosen sorts of site. The learned potential PET-MAD relaxed the lowest, and r²SCAN chose among eight for a low energy, a clean gap, a small field in the channel and a usual density. The cell was aged until 47 anneals and pushes with PET-MAD proposed nothing that r²SCAN put 0.01 eV lower. r²SCAN then relaxed its atoms and its period. A real interface has many local structures, and this is only one.", "method": "Plane-wave PAW DFT in our DFT code, with waves that fade out about a cutoff of 510 eV and end at 561, the one k-point (¼, ¼, ¼) and 0.01 eV of Gaussian smearing. The meta-GGA r²SCAN and the screened hybrid HSE06 each relaxed all the atoms, at a fixed lattice. The learned potential PET-MAD, which knows no charge, relaxed 48 starts near this site and proposed 13 forms. Rough neutral single points, and then the relaxed states' orbitals, suggested which charges could be stable with the Fermi level between about -1.6 and 2.5 eV on HSE06's scale below. No charge past ±4 was tried, nor past ±2 in a cell that differs from the clean one only by an O atom or an added H. r²SCAN relaxed the likeliest forms, and some that were built by rule, with the charge +2, +1 or 0. In each charge that it held, it also relaxed any new form among the lowest two that another learned potential found from those forms and 32 or more distortions. That search had two rounds, whose starts and forms are counted together, repeats included. The second had more and other distortions, and handed up to twice as many forms to r²SCAN. HSE06 relaxed the lowest of them and further starts, with the charge +1 or 0. Each charge's lowest state was then solved again, in every functional, with a free spin and a search for lower electronic states. A charge counts only if it stays at the defect. Its periodic images are removed by this study's own solution of Komsa and Pasquarello's model, with a Gaussian charge and a fitted dipole between layers of calculated permittivity, lined up at the far atoms. As a check, HSE06 relaxed each state again in a cell of twice the area, without that search. A layer's band edges are calculated apart, in the same functional on a k-mesh, and lined up by the potential at its inner atoms. They are the bulk material's, and lack a thin layer's confinement, though a monolayer's are those of the lone sheet. A crystal's have r²SCAN's shift from spin–orbit coupling, which nothing else has, and a glass's lie in the tails of its bands. No energy has vibrations or temperature.", "known_errors": "Against 10 measured levels of dangling bonds at Si and SiC under SiO₂, HSE06 was 0.58 eV off on average (28% of the gap). That failed our check, as it did no better between like cases than predicting no change. On Si its +1/0 levels were on average 0.31 eV too low (28%), and its 0/−1 levels 0.13 eV too high (12%). On SiC those of a C adatom over a second-layer C, which may not be the measured centre, were 2.01 eV too high (62%). Against 46 measured levels of main-group defects in bulk crystals, placed in the middle of such stacks' channels, HSE06 gave a value for 43, and was 0.13 eV off on average (7% of the gap). That missed our marks, but beat predicting no change between like cases. Against 24 measured levels of transition metals placed likewise, HSE06 was 0.18 eV off on average (13% of the gap). That passed our check. Against 9 measured levels in insulators, which are less surely assigned, HSE06 gave a value for 7, and was 0.54 eV off on average (8% of the insulator's calculated gap), mostly too low. That missed our marks, but beat predicting no change between like cases. Against 36 measured valence offsets at insulators, HSE06 was 0.73 eV off on average (36% of their size), mostly too low. That missed our marks, but beat predicting no change between like cases. HSE06's isotropic hyperfine couplings were a median of 22% from 9 measured ones. That missed our marks, but beat predicting no change between like cases. A 4×4 k-mesh moved r²SCAN's formation energies of seven defects by up to 0.03 eV (about 1%) in a stack on Si that is 12 Å wide, and a Si vacancy's by 0.18 eV (about 5%) in one of 11 Å. The search for forms had one round unless the method says two, and it can miss a lower one, above all in a glass. After one round, a harder search put some charge over 0.1 eV lower in r²SCAN in 18 of 70 random defects, by 0.55 eV on average (19% of those formation energies) and up to 1.3. After two, a third round did so in 8 of 50 others, by 0.47 eV on average (23% of those formation energies) and up to 1.0. A state with fewer than two unpaired electrons had our DFT code's light search for lower electronic states, and its standard one lowered none of 180 such states. In 139 defects, VASP's r²SCAN levels on the same structures differed by 0.02 eV on average (0.8% of the first layer's HSE06 gap).", "notes": ["None of the other charges that were tried gave HSE06 a deep level in that range. This cell can't show a shallow level.", "The defect may have further levels in its own layer's wider gap, since a charge whose orbital lies in the bands of Si₀.₇₅Ge₀.₂₅ can't be kept on it here."], "conventions": "Edges, levels and orbitals count from each functional's own valence edge of Si₀.₇₅Ge₀.₂₅, where that layer comes nearest to the defect. A formation energy has the Fermi level there, and exchanges atoms with O₂ molecules. Atoms keep their numbers in the clean stack. The near atoms' places count from the defect's centre, with z across the layers. Each is at its periodic image nearest that, so a bond may cross the cell's edge. An IAO charge is an atom's charge in our DFT code's intrinsic atomic orbitals.", "the_site_in_the_clean_stack_in_HSE06": {"atoms": [{"atom": "O229", "bonds_angstrom": ["Si 1.627", "Si 1.628"], "bond_angles_degrees": [124.1], "iao_charge": -0.92}], "distances_between_its_neighbours_angstrom": [2.87]}, "band_edges_eV": {"HSE06": {"Si₀.₇₅Ge₀.₂₅": {"valence": 0.0, "conduction": 0.9}, "amorphous SiO₂": {"valence": -3.81, "conduction": 3.66}}, "HISS": {"Si₀.₇₅Ge₀.₂₅": {"valence": 0.0, "conduction": 1.16}, "amorphous SiO₂": {"valence": -4.32, "conduction": 4.22}}, "TASK": {"Si₀.₇₅Ge₀.₂₅": {"valence": 0.0, "conduction": 0.82}, "amorphous SiO₂": {"valence": -3.57, "conduction": 4.93}}, "r²SCAN": {"Si₀.₇₅Ge₀.₂₅": {"valence": 0.0, "conduction": 0.55}, "amorphous SiO₂": {"valence": -3.21, "conduction": 3.15}}, "G₀W₀ from HSE06, in the bulk crystal, on HSE06's scale, with no like correction to the defect's levels": {"known_error": "G₀W₀'s edges aren't shown to be better than the hybrids'. It has no vertex terms or vibrations, its gap of Si is 1.41 eV, or 26% over the 1.12 measured at room temperature, and a start from r²SCAN made seven crystals' gaps 6 to 15% narrower.", "Si₀.₇₅Ge₀.₂₅": {"valence": -0.55, "conduction": 0.61}}}, "lowest held charges as the Fermi level rises through the gap of Si₀.₇₅Ge₀.₂₅": {"HSE06": ["0"], "HISS": ["0"], "TASK": ["0"], "r²SCAN": ["0"]}, "charge_states": [{"charge": "0", "formation_energy_eV": {"HSE06": 5.66, "HISS": 6.09, "r²SCAN": 5.84}, "in_HSE06": {"net_spin_moment_mu_B": 0, "atoms": [{"atom": "Si141", "bonds_angstrom": {"O180": 1.624, "O220": 1.638, "O206": 1.647, "Si136": 2.425}, "bond_angles_degrees": [89.3, 104.0, 105.1, 110.7, 113.2, 132.8], "iao_charge": 1.38, "iao_charge_in_the_clean_stack": 1.84}, {"atom": "Si136", "bonds_angstrom": {"O182": 1.617, "O223": 1.623, "O209": 1.644, "Si141": 2.425}, "bond_angles_degrees": [95.1, 103.2, 104.5, 108.2, 109.9, 132.6], "iao_charge": 1.4, "iao_charge_in_the_clean_stack": 1.84}], "distances_across_the_defect_angstrom": {"Si141–Si136": 2.43}, "new_bonds_angstrom": {"Si136–Si141": 2.43}, "largest_move_of_a_host_atom_angstrom": {"within 5 Å": 0.37, "beyond": 0.17}, "localised_orbitals": [{"eV": -2.94, "spin": "both", "filling": 1.0, "share_on_the_near_atoms": 0.47, "largest_shares": {"Si136": 0.13, "Si141": 0.13, "O206": 0.05, "O209": 0.04}}], "included_correction_for_periodic_images_eV": 0.0, "near_atoms_angstrom": {"Si141": [0.89, -0.58, 0.91], "Si136": [-1.41, -0.36, 0.18], "O182": [-2.11, 0.53, -0.98], "O220": [2.14, 0.47, 1.0], "O180": [1.54, -1.96, 0.34], "O209": [-1.99, 0.1, 1.65], "O206": [0.36, -0.71, 2.47], "O223": [-1.9, -1.9, 0.01], "Si158": [-1.08, -0.16, 2.98], "O179": [1.4, 0.09, -2.98], "O165": [-0.91, 2.92, 1.61], "O166": [3.38, 0.06, -1.16], "Si159": [3.61, 0.61, 0.31], "O175": [1.92, 3.26, -0.28], "Si157": [-2.9, 1.32, -2.14], "Si137": [2.99, 0.09, -2.7], "O230": [-0.97, 1.28, 3.72]}}, "change of HSE06's formation energy in a cell of twice the area, eV": -0.01, "higher_forms_without_the_electronic_search": {"r²SCAN": [{"eV_higher": 2.32, "net_spin_moment_mu_B": 0, "new_bonds_angstrom": {"Si136–O206": 1.71}}]}}], "to_add_to_HSE06's_formation_energies_eV": {"with O from amorphous SiO₂ that is in equilibrium with the element Si": -4.29}, "HSE06's levels beyond that range, without the electronic search, eV": {"+1/0": -2.03}, "charges_tried_and_not_held": {"r²SCAN": {"+2": "a hole lay in the stack's own filled states, wholly or in part"}}, "agreement_of_the_functionals": {"formation_energies_of_one_sign": "1 of 1"}, "run_times": ["r²SCAN relaxation in our DFT code, 13 runs (230 to 231 atoms): 51 to 869 s each on 16 vCPUs (AMD EPYC, AMD EPYC 9755, Intel Xeon, Intel Xeon 6975P-C).", "search of the defect's forms with the learned potential PET-MAD, 2 runs (230 atoms): 252 to 322 s each on 16 vCPUs (AMD EPYC).", "r²SCAN single point with a search for lower states in our DFT code, 3 runs (230 to 231 atoms): 155 to 318 s each on 16 vCPUs (AMD EPYC, AMD EPYC 9755, Intel Xeon).", "r²SCAN rough single points on the proposed forms in our DFT code, 3 runs (230 atoms): 55 to 91 s each on 16 vCPUs (AMD EPYC, Intel Xeon).", "relaxations with a learned potential, and not DFT, 3 runs (230 atoms): 6 to 10 s each on one shared H100.", "HSE06 relaxation in our DFT code, 3 runs (230 to 231 atoms): 279 to 1,318 s each on 16 vCPUs (AMD EPYC, Intel Xeon).", "HSE06 single point with a search for lower states in our DFT code (231 atoms): 31 s on one H200.", "HSE06 single point with a search for lower states in our DFT code (230 atoms): 638 s on 32 vCPUs (AMD EPYC).", "HISS single point with a search for lower states in our DFT code (230 atoms): 683 s on 32 vCPUs (AMD EPYC).", "HISS single point with a search for lower states in our DFT code (231 atoms): 48 s on one H200.", "TASK single point with a search for lower states in our DFT code, 2 runs (230 to 231 atoms): 124 to 193 s each on 16 vCPUs (AMD EPYC, Intel Xeon 6975P-C).", "HSE06 relaxation in our DFT code (462 atoms): 39 s on one H200.", "HSE06 relaxation in our DFT code (461 atoms): 40 s on one H100."]}